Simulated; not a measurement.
{"formula": "Fe2Zn3", "space_group": "I4/mmm", "property": "magnetic moments under pressure", "method": {"name": "r²SCAN, from cells of slightly less and more volume with the shape and atoms relaxed, at 0 K", "program": "dft", "known_error": "In our tests of r²SCAN on three strongly magnetic metals, the net moment's fall with pressure was within 12% of the measured one in two of them, but three times too small in YFe₂, and in 29 crystals whose d ln m/d ln V was 1 or more, another meta-GGA found no magnetic order in half, and typically differed by a factor of two in the rest."}, "notes": ["The remaining notes are on the crystal's structure and ground state.", "r²SCAN puts the magnetic metals Cr, Fe and Co too low in energy beside many of their compounds, so one that has been made can seem unstable, most of all where that element is among its competing phases.", "r²SCAN can give a metal moments that are too large, or that the real one lacks, and can choose the wrong order."], "caution": "The crystal's structure or ground state is in some doubt; see the notes after the results.", "values": {"log_moment_slope_with_log_volume": 0.64, "hydrostatic_bulk_modulus_GPa": 124}, "structure": {"cell": {"a": 2.567, "c": 19.494}, "sites": [["Fe", "4e", 0, 0, 0.4008], ["Zn", "2a", 0, 0, 0], ["Zn", "4e", 0, 0, 0.197]], "relaxed_in": "r²SCAN", "starting_structure": "a calculated one from the Alexandria database"}, "ground_state": {"method": "r²SCAN", "program": "dft", "energy_above_hull_meV_per_atom": 16, "magnetic_order": "ferromagnetic"}, "notes_on_the_results": {"notes": ["With 2% less and more volume (steps of 0.02 in ln V), and the shape and atoms relaxed, in the same magnetic order, the pressure changes by +2.59 and −2.37 GPa, which is a bulk modulus of 124 GPa. Each 1% of volume changes a by 0.31% and c by 0.38%.", "The integral of the spin density's size, which is 1.22 μB per atom, changes by −1.32% when squeezed and by +1.22% when stretched, so d ln m/d ln V is 0.64. The net moment changes by −0.058 and +0.049 μB per formula unit.", "The remaining notes are on the crystal's structure and ground state.", "Learned potentials relaxed some other structures of this formula and put them higher, and DFT didn't calculate them, so one may still be lower."]}, "run_times": {"this_property": ["r²SCAN relaxation in a fixed cell, 7 runs (5 atoms, 1,323 k-points, spin-polarised): from 9 s (1 step) to 34 s (4 steps) on 16 vCPUs (Intel Xeon), summing to 1.9 min."]}}